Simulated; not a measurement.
{"formula": "La11Mg9Ni4", "space_group": "Cmmm", "property": "magnetic ground state among collinear orders", "method": {"name": "r²SCAN", "program": "dft", "known_error": "On metals with no moment on V to Ni or in an f shell in our tests, it told rightly whether a magnet has a net moment or is an antiferromagnet in 4 of 7, gave moments to 7 of 18 that have no magnetic order, and made weak magnets' moments several times too large. Its competing phases and elements may have used any of our builds. Put on one zero, their energies agreed within 0.13 meV per atom in nine of ten, but about one magnetic run in fifty ended in another state."}, "notes": ["The moments are spins alone, and a site's is that within a sphere whose radius is about 0.4 of its atom's shortest bond.", "A label such as La1 counts that element's sites, in the structure's order."], "caution": "Some of these results are doubtful; see the notes after them.", "structure": {"cell": {"a": 15.355, "b": 22.867, "c": 3.807}, "sites": [["La", "2a", 0, 0, 0], ["La", "4g", 0.3148, 0, 0], ["La", "4i", 0, 0.1555, 0], ["La", "4i", 0, 0.3727, 0], ["La", "8p", 0.246, 0.3333, 0], ["Mg", "2c", 0.5, 0, 0.5], ["Mg", "8q", 0.1025, 0.2592, 0.5], ["Mg", "8q", 0.1514, 0.0693, 0.5], ["Ni", "8q", 0.1512, 0.4003, 0.5]], "relaxed_in": "r²SCAN", "starting_structure": "a calculated one from the Alexandria database"}, "values": {"magnetic_order": "antiferromagnetic", "kind_of_order_is_decided_in_this_method": false, "net_moment_μB_per_formula_unit": 0.0, "site_moments_μB": {"La1": [0.12, -0.12], "La3": [0.2, -0.2]}, "list_of_orders": [{"order": "the ground state's order (spins opposed in none of the La3–La3 pairs at 7.11 Å and all at 8.81 Å)", "energy_meV_per_magnetic_atom": -2.0}, {"order": "spins opposed in none of the La3–La3 pairs at 7.11 Å and half at 8.81 Å", "energy_meV_per_magnetic_atom": -1.2}, {"order": "parallel spins", "energy_meV_per_magnetic_atom": 0}, {"order": "spins opposed in all of the La3–La3 pairs at 7.11 Å and all at 8.81 Å", "energy_meV_per_magnetic_atom": 2.6}]}, "ground_state": {"method": "r²SCAN", "program": "dft", "energy_above_hull_meV_per_atom": 8}, "notes_on_the_results": {"notes": ["By their coarse meshes of k-points, the list's energies can be several meV off.", "The magnetic order is undecided, since the lowest states are too close to rank with confidence. One of them has a net moment of 1.1 μB per formula unit, and the values are for another. Spins are parallel out to 8.40 Å, and opposed in all of the La3–La3 pairs at 8.81 Å and in all at 9.60 Å. The spins form alternating (100) layers, 7.7 Å apart. DFT often gives a metal weak moments that the real one lacks, so this one's may not be real.", "This is the lowest state found from 13 collinear starts. The list's distances and energies, per magnetic atom, are from rougher runs with fewer k-points, on the structure relaxed from parallel spins. With the full k-points, and relaxed only where that promised a gain, this state lies 2.7 meV per magnetic atom below parallel spins. Relaxing this order promised next to no gain, so its structure is the one to which the parallel start relaxed. The list leaves out further states, from +3.9 up. The atoms that count as magnetic here are 3/11 of the La."]}}